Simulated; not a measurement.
{"formula": "HgIn2NpBr6", "space_group": "R3", "property": "Bader charges", "method": {"name": "r²SCAN+U (U = 1 eV on Np), with Bader's analysis of the density", "program": "our DFT code", "known_error": "In our tests on over 100 crystals, our DFT code's and VASP's mean charges of an element differed by 0.01 e in the median, and by about 0.3 e at most, in perchlorates, where our DFT code's match a calculation with all the electrons."}, "notes": ["A Bader charge is not an oxidation state: in a salt it's usually smaller, and in an alloy it also counts how the atoms share the space.", "Our own script averages the atoms' charges, and gives any maximum of the density on a bond between two like atoms of a non-metal or metalloid to those atoms.", "The values leave out spin–orbit coupling.", "The remaining notes are on the crystal's structure and ground state.", "The ground state's moments on neptunium are the spins alone, without the orbital moments that spin–orbit coupling brings. The real moments on neptunium, and their order, may be quite different, or they may vanish.", "r²SCAN+U can choose the wrong magnetic order, or give one to a crystal that really has none."], "caution": "The crystal's structure or ground state is in some doubt; see the notes after the results.", "values": {"mean_charges_e": {"Hg": 0.01, "In": 0.77, "Np": 2.16, "Br": -0.62}, "mean_basin_volumes_Å3": {"Hg": 48.0, "In": 32.3, "Np": 19.6, "Br": 41.2}}, "structure": {"cell": {"a": 7.873, "c": 23.234}, "sites": [["Hg", "3a", 0, 0, 0], ["In", "3a", 0, 0, 0.1474], ["In", "3a", 0, 0, 0.678], ["Np", "3a", 0, 0, 0.501], ["Br", "9b", 0.0586, 0.3151, 0.4336], ["Br", "9b", 0.0891, 0.736, 0.2384]], "relaxed_in": "r²SCAN+U (U = 1 eV on Np)", "starting_structure": "a calculated one from the Alexandria database"}, "ground_state": {"method": "r²SCAN+U", "program": "our DFT code", "energy_above_hull_meV_per_atom": 144, "magnetic_order": "antiferromagnetic", "kind_of_order_is_decided_in_this_method": false}, "notes_on_the_results": {"notes": ["The basins leave out 9% of the cell, where the density is under 0.001 electrons per bohr³.", "The remaining notes are on the crystal's structure and ground state.", "The magnetic order is undecided, since the lowest states are too close to rank with confidence. The spins lie 7.9 Å or more apart and hardly couple, so they would be paramagnetic at all but the lowest temperatures."]}, "run_times": {"this_property": ["Our DFT code, r²SCAN+U single point with Bader charges (20 atoms, 64 k-points, spin-polarised): 1.7 min on 16 vCPUs (Intel Xeon)."]}}